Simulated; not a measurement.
{"formula": "U3Pt4", "space_group": "R-3", "property": "orbital make-up of the electronic states", "method": {"name": "r²SCAN, with Löwdin's projections of the states", "program": "our DFT code", "known_error": "In our tests on 61 crystals, our DFT code and VASP agreed within 0.05 eV on a centre and 1 point on a share nine times in ten, but another choice of orbitals often changes a share by 10 to 60% of itself, and typically moves a centre by 0.1 eV, or by 0.3 for an early metal's d and 0.7 for a metal's p."}, "notes": ["Our DFT code projects the states on free atoms' orbitals, made orthogonal by Löwdin's method, and our own script averages over energy, so counts and shares are approximate.", "A shell's centre is the mean energy of the middle 80% of its filled states, over all its element's atoms, and its marks are the means around their 10% and 90% points. Its count includes its share of the bonds, so a formally empty shell has one too.", "Energies are from the Fermi level, and states are counted down to −12 eV, or −17 for U 6d. A shell may have gaps between its marks, so its centre is a mean and needn't be a level. Weight in a distant band can pull a mark far out, and the centre too.", "In reality the 5f states of U are much changed by spin–orbit coupling and by correlation, which are left out, so their figures are only a rough guide.", "Densities of states are of both spins, and are converged to about 5%, except beside narrow peaks and in dips. Those at the Fermi level are averaged over about 0.1 eV, so beside a steep edge they take in its tail.", "The rest of the states lies in shells that aren't named, such as most elements' outer s, or in no orbital, as between the atoms. Most metals' empty p shells aren't projected on, so their neighbours' counts and shares take in part of that weight.", "The d shell of U is wide enough to take in part of the neighbours' states, so its weight in the filled states and at the Fermi level can be too high.", "These states are calculated without spin–orbit coupling, which would split Pt 5d.", "The remaining notes are on the crystal's structure and ground state.", "A partly filled 5f shell has several states in r²SCAN, and a calculation can end in one that is up to 0.1 eV per atom above the lowest, with another gap and another ranking of the magnetic orders. In our tests, r²SCAN's volumes for metals with moments on uranium ran from 4% too small to 7% too large.", "DFT can miss strong correlation in the 5f bands of uranium, so the real states at the Fermi level may be quite different.", "r²SCAN can give a metal moments that are too large, or that the real one lacks, and can choose the wrong order."], "caution": "The crystal's structure or ground state is in some doubt; see the notes after the results.", "values": {"filled_shells": {"U 6d": {"electrons_per_atom": 2.6, "centre_eV": -3.32, "lower_mark_eV": -5.6, "upper_mark_eV": -0.4}, "U 5f": {"electrons_per_atom": 2.9, "centre_eV": -0.79, "lower_mark_eV": -3.4, "upper_mark_eV": -0.1}, "Pt 5d": {"electrons_per_atom": 8.8, "centre_eV": -3.78, "lower_mark_eV": -5.1, "upper_mark_eV": -2.3}}, "states_at_the_fermi_level_per_eV_per_atom": 1.33, "mean_states_per_eV_per_atom_in_ranges_from_the_fermi_level": {"−1.5 to 0 eV": 1.02, "−0.3 to 0 eV": 1.64, "0 to 0.3 eV": 1.14, "0 to 1.5 eV": 1.62}, "shares_at_the_fermi_level_percent": {"U 5f": 61, "U 6d": 21, "Pt 5d": 10, "the rest": 8}, "states_at_the_fermi_level_per_eV_per_atom_of_its_element": {"U 6d": 0.64, "U 5f": 1.89, "Pt 5d": 0.23}}, "structure": {"cell": {"a": 13.442, "c": 5.692}, "sites": [["U", "18f", 0.0439, 0.2115, 0.2399], ["Pt", "3a", 0, 0, 0], ["Pt", "3b", 0, 0, 0.5], ["Pt", "18f", 0.0542, 0.2735, 0.7225]], "relaxed_in": "r²SCAN", "starting_structure": "a calculated one from the Open Quantum Materials Database"}, "ground_state": {"method": "r²SCAN", "program": "our DFT code", "energy_above_hull_meV_per_atom": 18, "magnetic_order": "ferromagnetic"}, "notes_on_the_results": {"notes": ["Within 1.5 eV of the Fermi level the density of states, per eV and atom and averaged over about 0.1 eV, is highest (3.36) at the upper end of that range. Within 1.5 eV of the Fermi level it is lowest (0.27) at −1.40 eV.", "The remaining notes are on the crystal's structure and ground state.", "The ground state's moments on uranium are the spins alone, without the orbital moments that spin–orbit coupling brings. The real moments on uranium, and their order, may be quite different, and in many such metals they vanish."]}, "run_times": {"this_property": ["Our DFT code, r²SCAN single point with density of states (14 atoms, 7×7×7 k-mesh, 13×13×13 k-mesh for the density of states, spin-polarised): 5.2 min on 16 vCPUs (AMD EPYC)."]}}